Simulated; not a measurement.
{"formula": "Tl2(IO3)3", "space_group": "P-1", "property": "doping limits", "method": {"name": "r²SCAN supercells of the charged native defects, at one k-point, corrected for their size, and set against HSE06's band edges", "program": "VASP 6.6.1, with our DFT code for the band edges and the permittivity, and pydefect 0.10.1 for the correction", "known_error": "Where two crystals' limits differed by 0.75 eV or more, the one with the lower value had reached the higher measured carrier density in 26 of 26 p-type pairs, mostly against three oxides, and 36 of 47 n-type ones, and in wide gaps the limits can be too hopeful by 0.7 eV or more."}, "notes": ["A limit is the Fermi level at which the first of these native defects costs nothing, and says nothing of whether a dopant dissolves or is shallow. The growth may be as rich in I as the element is at 0 K, and isn't limited by the hot gas.", "The remaining notes are on the crystal's structure and ground state.", "The gap in r²SCAN is typically 20 to 30% too narrow, by our tests."], "values": {"host_band_gap_eV": 2.96, "p_type_limit_above_valence_band_eV": null, "n_type_limit_below_conduction_band_eV": null, "growth_for_these_limits": "the one that needs the least gas"}, "structure": {"cell": {"a": 7.129, "b": 7.147, "c": 10.664, "alpha": 87.61, "beta": 72.51, "gamma": 72.22}, "sites": [["Tl", "1a", 0, 0, 0], ["Tl", "1e", 0.5, 0.5, 0], ["Tl", "2i", 0.1652, 0.0381, 0.5979], ["I", "2i", 0.034, 0.5246, 0.8108], ["I", "2i", 0.4129, 0.4474, 0.3686], ["I", "2i", 0.4463, 0.9645, 0.1926], ["O", "2i", 0.0426, 0.5487, 0.3213], ["O", "2i", 0.081, 0.2112, 0.1817], ["O", "2i", 0.1577, 0.5466, 0.0491], ["O", "2i", 0.2859, 0.1461, 0.8118], ["O", "2i", 0.3219, 0.8375, 0.326], ["O", "2i", 0.3384, 0.5608, 0.61], ["O", "2i", 0.4145, 0.1987, 0.4112], ["O", "2i", 0.4335, 0.827, 0.0536], ["O", "2i", 0.4665, 0.6195, 0.8097]], "relaxed_in": "r²SCAN", "starting_structure": "a calculated one from the Materials Project"}, "ground_state": {"method": "r²SCAN", "program": "our DFT code", "energy_above_hull_meV_per_atom": 0, "magnetic_order": "none"}, "notes_on_the_results": {"notes": ["The limits are from vacancies of Tl, I and O; the vacancy of a whole IO₃ group; interstitial Tl, I and O; the antisites Tl on I, Tl on O, I on Tl, I on O, O on Tl and O on I. Of the sites of O, only three were calculated. Net charges are in brackets, with any spin. The elements' usual charges are no guide here, so each is taken with its electrons paired at growing charges of both signs, up to one that is too great for it, and beyond 4 only as far as its ions' full charges lead. Unpaired electrons are tried where one of those states has a level for them. A listed state needn't be the defect's stable one anywhere in the gap, and at a high charge may include carriers that the host traps beside it. A defect that rebuilds its bonds in a way that wasn't calculated may cost less, which would make a limit too hopeful. No group was calculated as an interstitial. The supercell has 84 atoms, and its images lie 11.5 Å apart. There, at one mean-value k-point, away from Γ, VASP relaxed 347 defect structures with PBEsol, and then, with r²SCAN, each defect's best at each charge that it held. A relaxation stops, often at its first step in the second functional, once it is predicted to gain under 4 meV more in the first or 8 meV in the second, and that gain is counted. One that runs out of steps may have up to 50 meV left. The size correction (after Kumagai and Oba) uses a static permittivity of 11.2 to 18.8 by axis.", "Aligned by the mean electrostatic potential, HSE06's valence-band top lies 0.41 eV below r²SCAN's, and its conduction-band bottom 0.30 eV above r²SCAN's, whose gap is 2.26 eV with the supercell's settings. These values leave out spin–orbit coupling, which hardly changes the ground state's gap. HSE06 can make a gap this wide too narrow, and both limits too hopeful. In our tests the limits were up to 0.7 eV too hopeful in main-group oxides and nitrides, and the gaps fell shortest in salts, while those of titanates and a tantalate were about right. The chemical potentials are bounded by the crystal's competing phases, calculated in our DFT code with r²SCAN at 0 K, and by O₂ at 1000 K and 1 bar, with free energies from CODATA and the NIST-JANAF tables. Any lower form of its own formula is ignored.", "p-type limit: not settled, since the whole cell rearranged around the Tl vacancy (3+), one form of the O vacancy (4+), interstitial I (7+), one form of interstitial O (4+), one form of Tl on O (5+) and I on O (7+), which might pin first. The structures that did settle put it at 0.79 eV or more, counted from the valence-band top into the gap. With the Fermi level at that value, the O vacancy (2+) costs nothing. This is with chemical potentials, counted from the elements at 0 K, of −1.53 eV for Tl, −0.02 eV for I and −0.41 eV for O, in equilibrium with solid TlIO₃ from the Materials Project and solid TlI₃ from the Materials Project. By these energies the crystal can't form from O₂ at 1000 K and 1 bar (−1.10 eV for O), so the growth that needs the least of that gas is taken, whether or not it is the best. For p-type doping it is usually the worst.", "In that growth, with the Fermi level at the valence-band top, the formation energies, in the order in which the donors would pin it, are −1.59 eV for the O vacancy (2+), −3.10 eV for the O vacancy (4+), −1.42 eV for I on Tl (2+), −2.67 eV for I on Tl (4+), −1.80 eV for the IO₃ vacancy (3+), −2.91 eV for interstitial I (5+), −2.89 eV for I on O (5+), −1.71 eV for I on O (3+), −2.24 eV for I on O (4+, spin 1/2), −2.77 eV for Tl on O (5+), −1.63 eV for interstitial Tl (3+), −1.53 eV for Tl on O (3+), −0.50 eV for interstitial Tl (+), −0.95 eV for interstitial Tl (2+, spin 1/2), −0.64 eV for the IO₃ vacancy (2+, spin 1/2), −1.26 eV for interstitial O (4+), −0.90 eV for interstitial O (3+, spin 1/2), −0.57 eV for the Tl vacancy (2+, spin 1/2), −0.80 eV for interstitial I (3+), −0.12 eV for the IO₃ vacancy (+), −0.08 eV for the Tl vacancy (+), −0.12 eV for I on O (2+, spin 1/2), −0.09 eV for Tl on O (2+, spin 1/2), 0.03 eV for interstitial I (2+, spin 1/2), 0.21 eV for interstitial O (2+), 0.38 eV for I on O (+), 0.80 eV for O on Tl (2+, spin 1/2), 0.56 eV for interstitial I (+), 0.79 eV for Tl on O (+), 1.88 eV for the I vacancy (2+, spin 1/2), 1.00 eV for interstitial O (+, spin 1/2), 1.63 eV for the I vacancy (+, spin 1), 1.80 eV for O on Tl (+), 2.26 eV for Tl on I (+, spin 1/2) and 3.47 eV for O on I (+). Where a defect costs more at a greater charge, by these energies it never takes that charge with the Fermi level in the gap. For the I vacancy (3+), Tl on I (2+), Tl on I (4+), O on Tl (3+), O on I (3+), O on I (4+) and O on I (2+) there is only a rough estimate from PBEsol, by which each would pin the Fermi level later. Around the O vacancy (2+), its nearest I (at first 1.81 Å away) moves about 0.6 Å outwards, and one I and one O have formed a bond of 1.85 Å.", "n-type limit: not settled, since the whole cell rearranged around one form of the I vacancy (5−) and I on Tl (4−), which might pin first. The structures that did settle put it at 0.82 eV or more, counted from the conduction-band bottom into the gap. With the Fermi level at that value, the Tl vacancy (−) costs nothing. This is in the same growth.", "In that growth, with the Fermi level at the conduction-band bottom, the formation energies, in the order in which the acceptors would pin it, are −0.82 eV for the Tl vacancy (−), −1.77 eV for the Tl vacancy (3−), −2.28 eV for interstitial O (4−), −1.59 eV for the IO₃ vacancy (3−), −0.94 eV for the Tl vacancy (2−, spin 1/2), −1.86 eV for the IO₃ vacancy (4−, spin 1/2), −0.91 eV for I on Tl (2−), −0.72 eV for the O vacancy (2−), −0.70 eV for interstitial O (2−), −0.97 eV for I on Tl (3−, spin 1/2), −1.41 eV for the I vacancy (5−), −1.42 eV for the I vacancy (6−, spin 1/2), −0.43 eV for Tl on I (2−), −0.47 eV for interstitial I (3−), −0.71 eV for O on I (5−), −0.34 eV for Tl on I (3−, spin 1/2), −0.31 eV for the I vacancy (4−, spin 1/2), −0.15 eV for I on O (3−), −0.04 eV for the IO₃ vacancy (−), 0.03 eV for the I vacancy (3−), 0.35 eV for O on I (4−, spin 1/2), 0.15 eV for the O vacancy (−, spin 1/2), 0.46 eV for O on Tl (3−), 0.75 eV for O on I (3−), 0.57 eV for interstitial I (2−, spin 1/2), 0.59 eV for I on O (2−, spin 1/2), 0.30 eV for I on Tl (−, spin 1/2), 0.92 eV for the I vacancy (2−, spin 1/2), 1.20 eV for O on Tl (2−, spin 1/2), 1.60 eV for O on I (2−, spin 1/2), 0.84 eV for interstitial O (−, spin 1/2), 0.88 eV for interstitial Tl (−), 1.15 eV for interstitial I (−), 1.26 eV for O on Tl (−), 1.50 eV for Tl on I (−, spin 1/2), 1.65 eV for I on O (−), 2.21 eV for Tl on O (−), 2.22 eV for the I vacancy (−) and 3.18 eV for O on I (−, spin 1). Where a defect costs more at a greater charge, by these energies it never takes that charge with the Fermi level in the gap. For a lower form of the I vacancy (3−), the I vacancy (7−), Tl on I (4−), I on Tl (5−), a lower form of O on Tl (3−), O on I (7−) and O on I (6−) there is only a rough estimate from PBEsol, by which each would pin the Fermi level later. Around the Tl vacancy (−), its 8 nearest O (at first 2.72 to 3.30 Å away) move by up to 0.2 Å outwards.", "The O vacancy (3+), Tl on O (4+) and I on Tl (3+) are left out, since each doesn't hold that charge here, and takes electrons from the valence band or from distant atoms. The O vacancy (4−), the O vacancy (3−), the IO₃ vacancy (2−), interstitial Tl (3−), interstitial Tl (2−), interstitial O (3−), Tl on O (3−), Tl on O (2−), O on Tl (5−) and O on Tl (4−) are left out, since each doesn't hold that charge here, and gives electrons to the conduction band or to distant atoms. Whether a defect holds a charge was tested only in PBEsol or r²SCAN, so a state that is left out might be held with the Fermi level between r²SCAN's band edge and HSE06's. One of the runs for each of O on Tl (3+), the I vacancy (−), O on Tl (3−) and O on Tl (5−) gave no usable energy, so a cheaper form may have been missed. A hole or an electron in a wide orbital that is made of a band's own states is taken to move with that band's edge from r²SCAN to HSE06. The formation energies above include that change, which is 0.41 eV for the I vacancy (2+, spin 1/2) and 0.30 eV for the Tl vacancy (2−, spin 1/2)."]}, "run_times": {"this_property": ["Our DFT code, r²SCAN single point, 2 runs (28 atoms): 10 s (24 k-points) and 15 s (90 k-points) on 16 vCPUs.", "Our DFT code, HSE06 single point with band energies (28 atoms, 24 k-points, bands at 5 k-points): 4.7 min on 32 vCPUs (Intel Xeon).", "Our DFT code, r²SCAN single point with band energies (28 atoms, 48 k-points, bands at 4 k-points): 11 s on 16 vCPUs (AMD EPYC).", "Our DFT code, r²SCAN DFPT Γ-point phonons, permittivity and Born charges with their ground state (28 atoms, 32 k-points, further k-points of its own for the field's response): 96 s on 16 vCPUs (AMD EPYC).", "pydefect, finite-size charge corrections, 426 runs: 2 to 4 s each on 4 vCPUs, summing to 16 min.", "Our DFT code, r²SCAN DFPT permittivity and Born charges with their ground state (28 atoms, 32 k-points, further k-points of its own for the field's response): 35 s on 16 vCPUs (AMD EPYC).", "Our DFT code, RPA@r²SCAN dielectric matrix at one q-point with its ground state (28 atoms, 2 k-points, 2,055 empty bands, 150 eV screening cutoff): 55 s on 16 vCPUs (AMD EPYC).", "Our DFT code, DD-RSH-CAM single point (28 atoms, 24 k-points): 4.6 min on 32 vCPUs (Intel Xeon).", "Our DFT code, DD-RSH-CAM's screened stand-in single point with band energies (28 atoms, 24 k-points, bands at 5 k-points): 8.5 min on 32 vCPUs (Intel Xeon).", "Its runs, timed or not, include those on the perfect crystal, and any on an element, but not those behind its hull of competing phases."]}}